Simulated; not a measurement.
{"formula": "PdPt3Se8", "space_group": "R-3m", "property": "Seebeck coefficient against doping and temperature", "of": {"carriers": "electrons"}, "method": {"name": "Boltzmann equation at a constant relaxation time, on HSE06's bands with spin–orbit coupling, as our own script fitted them to its levels and r²SCAN's", "program": "The DFT code and BoltzTraP2 26.3.1", "known_error": "In our tests on five undoped semimetals at 300 K, it had the wrong sign in two, and missed the measured coefficients by 8 to 79 μV/K, while it gave another, Fe₂VAl, a false gap of about 1 eV. In later tests with the DFT code on ScAs and WSi₂, whose bands overlap by over 1 eV, it had the right signs, and missed their small coefficients by up to 7 μV/K. In our tests on 16 doped crystals with gaps under 1 eV in r²SCAN, it missed 66 measured coefficients by 20 μV/K in the median, and nine in ten by under 70."}, "notes": ["BoltzTraP2 interpolated the bands from 170 k-points that symmetry leaves distinct, and misses further points near the edges by about 1 meV.", "The undoped values hang on the gap, and the coefficient above all on the assumption that electrons and holes have the same relaxation time.", "Each mass is that of one parabolic band with as many electrons and the same conductivity or Seebeck coefficient. Those are of the electrons alone, and count the undoped crystal's own among them.", "The values without an axis are for grains of all orientations side by side.", "While one sign of carrier conducts, the coefficient depends on how the relaxation time changes with energy, and not on its length. The second set of values has scattering in proportion to the density of states, which in doped crystals missed measurements by more, nearly always falling short, and sometimes had the wrong sign.", "The highest power factor is sought among the dopings of 10¹⁷ to 10²¹ per cm³ that give the coefficient the carriers' own sign, and leave the Fermi level within 0.5 eV of the gap.", "Doping only moves the Fermi level in the static crystal's bands, which is crude at 10²¹ per cm³. Phonon drag and polarons are left out, and whether the crystal can be so doped or so heated isn't calculated."], "caution": "Some of these results are doubtful; see the notes after them.", "values": {"net_doping_per_cm3": [1e+18, 1e+19, 1e+20, 1e+21], "seebeck_coefficient_microvolt_per_K": {"300 K": [-102, -158, -81, -23], "600 K": [-73, -93, -131, -47], "900 K": [-61, -70, -124, -72]}, "seebeck_coefficient_with_scattering_by_density_of_states_microvolt_per_K": {"300 K": [-155, -145, -44, 4], "600 K": [-108, -111, -82, -3], "900 K": [-84, -86, -87, -12]}, "seebeck_coefficient_by_axis_microvolt_per_K": {"a": {"300 K": [-168, -184, -82, -25], "600 K": [-108, -123, -136, -49], "900 K": [-79, -88, -136, -75]}, "c": {"300 K": [-15, -115, -79, -20], "600 K": [-22, -45, -119, -41], "900 K": [-30, -40, -104, -65]}}, "conductivity_over_relaxation_time_1e18_per_ohm_m_s": {"300 K": [0.92, 1.4, 8.6, 54], "600 K": [3.7, 3.9, 8.6, 53], "900 K": [7.4, 7.5, 10, 51]}, "conductivity_over_relaxation_time_by_axis_1e18_per_ohm_m_s": {"a": {"300 K": [0.79, 1.3, 8.5, 56], "600 K": [3.3, 3.6, 8.5, 54], "900 K": [6.9, 7.1, 10, 53]}, "c": {"300 K": [1.2, 1.5, 8.8, 51], "600 K": [4.5, 4.6, 8.8, 49], "900 K": [8.3, 8.4, 11, 47]}}, "undoped_seebeck_coefficient_microvolt_per_K": {"300 K": -90, "600 K": -71, "900 K": -60}, "undoped_seebeck_coefficient_with_scattering_by_density_of_states_microvolt_per_K": {"300 K": -154, "600 K": -107, "900 K": -83}, "undoped_seebeck_coefficient_by_axis_microvolt_per_K": {"a": {"300 K": -162, "600 K": -105, "900 K": -78}, "c": {"300 K": 1, "600 K": -20, "900 K": -29}}, "undoped_conductivity_over_relaxation_time_1e18_per_ohm_m_s": {"300 K": 0.9, "600 K": 3.7, "900 K": 7.4}, "undoped_conductivity_over_relaxation_time_by_axis_1e18_per_ohm_m_s": {"a": {"300 K": 0.75, "600 K": 3.3, "900 K": 6.9}, "c": {"300 K": 1.2, "600 K": 4.5, "900 K": 8.3}}, "undoped_carriers_of_each_sign_per_cm3": {"300 K": 6.7e+18, "600 K": 3e+19, "900 K": 6.7e+19}, "fermi_level_above_the_conduction_band_bottom_eV": {"300 K": [-0.01, 0.01, 0.12, 0.44], "600 K": [0.01, 0.02, 0.1, 0.43], "900 K": [0.02, 0.02, 0.09, 0.41]}, "conductivity_mass_in_electron_masses": {"300 K": [0.29, 0.29, 0.33, 0.52], "600 K": [0.33, 0.33, 0.35, 0.54], "900 K": [0.38, 0.38, 0.39, 0.56]}, "seebeck_mass_in_electron_masses": {"300 K": [0.58, 0.59, 0.61, 0.77], "600 K": [0.62, 0.62, 0.64, 0.79], "900 K": [0.67, 0.67, 0.68, 0.83]}, "highest_power_factor_over_relaxation_time_1e10_W_per_m_K2_s": {"300 K": 6.1, "600 K": 16, "900 K": 29}, "doping_at_that_power_factor_per_cm3": {"300 K": 5e+19, "600 K": 2e+20, "900 K": 4e+20}, "seebeck_coefficient_at_that_power_factor_microvolt_per_K": {"300 K": -118, "600 K": -103, "900 K": -102}, "gap_of_these_bands_eV": 0.06}, "structure": {"cell": {"a": 7.375, "c": 17.226}, "sites": [["Pd", "3a", 0, 0, 0], ["Pt", "9e", 0.5, 0, 0], ["Se", "6c", 0, 0, 0.2564], ["Se", "18h", 0.1662, 0.8338, 0.5897]], "relaxed_in": "r²SCAN+rVV10", "starting_structure": "a calculated one from the Alexandria database"}, "ground_state": {"method": "r²SCAN+rVV10", "program": "dft", "energy_above_hull_meV_per_atom": 18, "magnetic_order": "none"}, "notes_on_the_results": {"notes": ["The bands are r²SCAN's, corrected by a fit to HSE06's own levels at 34 k-points. Near the edges the fit misses a point that is left out of it by about 5 meV, on average.", "The bands have a gap of 0.06 eV, against an overlap of 0.09 eV in r²SCAN with spin–orbit coupling. A narrow gap or an overlap can change much with the method, and these results with it. HSE06 was made self-consistent on a thin k-mesh, which can widen a narrow gap by about 0.05 eV.", "Within 0.3 eV of their bottom, the conduction bands have minima at the zone-boundary point k = (0, 0.5, 1) (3 valleys). Here k is in the reciprocal axes of the conventional cell. Valleys with a barrier of under 15 meV between them count as one.", "If the real crystal has a gap, even HSE06 may leave it too narrow or closed, since the structure was relaxed without one, which can move the bonds that set it.", "The undoped crystal's own electrons and holes change the coefficient by 10 μV/K or more up to 10¹⁹ per cm³ at 300 K, up to 10²⁰ at 600 K and up to 10²⁰ at 900 K, and the second set's often at heavier doping and lower temperature too. Those values hang on the gap, and on giving electrons and holes the same relaxation time.", "The remaining notes are on the crystal's structure and ground state.", "The crystal's relaxation began in space group C2/m with 12 atoms in the primitive cell, and ended within 0.03 Å of the higher symmetry of space group R-3m.", "The ground state's bands, in r²SCAN+rVV10, touch or overlap only slightly, and that functional can close a real gap."]}, "run_times": {"this_property": ["r²SCAN single point, 2 runs (12 atoms): 9 s (50 k-points) and 23 s (175 k-points) on 4 vCPUs (Intel Xeon).", "r²SCAN single point with band energies, 2 runs (12 atoms, 108 k-points): 16 s (bands at 66 k-points) and 68 s (bands at 289 k-points) on 16 vCPUs (Intel Xeon).", "r²SCAN single point with band energies (12 atoms, 108 k-points, bands at 17 k-points): 21 s on 4 vCPUs (Intel Xeon).", "r²SCAN+SOC single point with band energies, 8 runs (12 atoms, 4×4×4 k-mesh): from 17 s (bands at 4 k-points) to 68 s (bands at 60 k-points) on 16 vCPUs (Intel Xeon), summing to 6.3 min.", "Gaussian-process model of a hybrid's correction to the bands, 3 runs: 1 s each on 4 vCPUs (Intel Xeon), summing to 3 s.", "HSE06+SOC single point with band energies, 4 runs (12 atoms, 16 k-points, light settings): from 2.5 min (bands at 6 k-points) to 4.6 min (bands at 9 k-points) on 32 vCPUs (Intel Xeon), summing to 13 min.", "BoltzTraP2, band interpolation and Boltzmann transport (12 atoms, 7 bands, 170 irreducible k-points): 4 s on 4 vCPUs (Intel Xeon).", "BoltzTraP2, band interpolation and search for valleys (12 atoms, 7 bands, 170 irreducible k-points): 2 s on 4 vCPUs (Intel Xeon).", "Together these used 9.2 vCPU-hours."]}}